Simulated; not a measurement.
{"formula": "Y6Ni2Cu", "space_group": "Immm", "property": "electric field gradients and quadrupole couplings", "method": {"name": "r²SCAN", "program": "our DFT code", "known_error": "In our tests on 74 crystals, 83 quadrupole couplings of various elements lay typically 10% from the measured ones, and within 25% four times in five, though small ones can be far off."}, "notes": ["The gradients are for atoms at rest. Vzz is the tensor's principal value of largest size. A coupling is the size of eQVzz/h, for the isotope's tabulated quadrupole moment Q (Stone, IAEA, INDC(NDS)-0833, 2021). A site's number counts its element's sites in the structure's order."], "caution": "Some of these results are doubtful; see the notes after them.", "values": {"sites": {"Y1": {"Vzz_1e21_V_per_m2": 4.21, "asymmetry": 0.9}, "Y2": {"Vzz_1e21_V_per_m2": 2.37, "asymmetry": 0.05}, "Y3": {"Vzz_1e21_V_per_m2": -6.63, "asymmetry": 0.08}, "Ni1": {"Vzz_1e21_V_per_m2": 4.24, "asymmetry": 0.92, "isotope": "61Ni", "quadrupole_coupling_size_MHz": 16.6, "highest_NQR_line_MHz": 9.4}, "Ni2": {"Vzz_1e21_V_per_m2": -3.33, "asymmetry": 0.13, "isotope": "61Ni", "quadrupole_coupling_size_MHz": 13.1, "highest_NQR_line_MHz": 6.54}, "Cu1": {"Vzz_1e21_V_per_m2": -2.41, "asymmetry": 0.07, "Vzz_axis": "along a", "isotope": "63Cu", "quadrupole_coupling_size_MHz": 12.8, "highest_NQR_line_MHz": 6.42}, "Cu2": {"Vzz_1e21_V_per_m2": 2.96, "asymmetry": 0.77, "Vzz_axis": "along b (towards a neighbouring Ni)", "isotope": "63Cu", "quadrupole_coupling_size_MHz": 15.7, "highest_NQR_line_MHz": 8.6}}}, "structure": {"cell": {"a": 9.378, "b": 9.558, "c": 9.729}, "sites": [["Y", "8l", 0, 0.3133, 0.2432], ["Y", "8m", 0.1903, 0, 0.1722], ["Y", "8n", 0.2738, 0.3238, 0], ["Ni", "4g", 0, 0.1572, 0], ["Ni", "4i", 0, 0, 0.3835], ["Cu", "2b", 0, 0.5, 0.5], ["Cu", "2d", 0.5, 0, 0.5]], "relaxed_in": "r²SCAN", "starting_structure": "a calculated one from the Alexandria database"}, "ground_state": {"method": "r²SCAN", "program": "our DFT code", "energy_above_hull_meV_per_atom": 33, "magnetic_order": "none"}, "notes_on_the_results": {"notes": ["By Löwdin's projections, Cu1's d orbitals hold 9.69 electrons, and dxy + dx²−y² − (dxz + dyz)/2 − dz² is −0.01, with z along the axis of Vzz; Cu2's d orbitals hold 9.70 electrons, and dxy + dx²−y² − (dxz + dyz)/2 − dz² is +0.01, with z along the axis of Vzz. These counts move charge from anions to cations, so they compare only between sites with like neighbours, and to about 0.03 electron. A positive imbalance makes Vzz more positive, but uneven p orbitals, which aren't counted, often outweigh it.", "The gradient at Ni1 and Ni2 is less sure than the known error says. In our repeats of gradients over 0.3 × 10²¹ V/m² that passed our other checks, our DFT code's and VASP's sizes differed by over a quarter at 17 of 48 sites of Ni and 12 of 44 of Ir, against 4% of all others.", "At Y1, Y2, Y3, Ni1 and Ni2, a coarser mesh of k-points may change the gradient by up to a quarter, or by 0.04 × 10²¹ V/m² where it is small.", "Where the asymmetry is near 1, Vzz's sign and axis say little."]}, "run_times": {"this_property": ["Our DFT code, r²SCAN single point with electric field gradients, 2 runs (18 atoms): 26 s (6×6×6 k-mesh) and 41 s (500 k-points) on 16 vCPUs (AMD EPYC).", "Our DFT code, r²SCAN single point (18 atoms, 6×6×6 k-mesh): 33 s on 16 vCPUs (AMD EPYC).", "Together these used 27 vCPU-minutes."]}}